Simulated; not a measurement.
{"formula": "Rb2IrTe3O12", "space_group": "C2/m", "property": "band gap", "method": {"name": "HSE06, without phonons or spin–orbit coupling", "program": "The DFT code (and the DFT code for the ground state's spin–orbit coupling)", "known_error": "In our one test on a magnet of a 4d or 5d metal HSE06's gap was about 2 eV wider than the measured one, and in 44 magnetic insulators of 3d metals it missed by 0.7 eV on average."}, "notes": ["The least direct gap is taken within one spin.", "HSE06's band edges were sought on its k-mesh, at points where the ground state's bands lie at or near their edges, and where its own levels pointed to a narrower gap. So a place that symmetry doesn't fix is usually taken from those bands, and is only rough.", "HSE06 with spin–orbit coupling isn't set up here for magnets.", "Spin–orbit coupling, which is left out, may change this gap.", "An atomic sphere holds only a third to three quarters of a 4d or 5d ion's spin.", "Coordinates of k are in the reciprocal axes of the conventional cell.", "The remaining notes are on the crystal's structure and ground state.", "The ground state's two gaps alone don't show whether spin–orbit coupling has inverted the bands.", "The magnetic orders were compared without spin–orbit coupling, which is strong on Ir, and can change which is lowest.", "r²SCAN can choose the wrong magnetic order, or give one to a crystal that really has none."], "caution": "Some of these results are doubtful; see the notes after them.", "structure": {"cell": {"a": 12.159, "b": 7.268, "c": 7.082, "beta": 123.92}, "sites": [["Rb", "4i", 0.3794, 0, 0.6355], ["Ir", "2a", 0, 0, 0], ["Te", "2c", 0, 0, 0.5], ["Te", "4e", 0.25, 0.25, 0], ["O", "4i", 0.0777, 0, 0.3274], ["O", "4i", 0.3163, 0, 0.0825], ["O", "8j", 0.1186, 0.214, 0.06], ["O", "8j", 0.1271, 0.1936, 0.6774]], "relaxed_in": "r²SCAN", "starting_structure": "a guess, made by putting other elements into another crystal's structure, and relaxing or resizing it with learned potentials"}, "values": {"band_gap_eV": 1.36, "gap_type": "indirect", "valence_top_at": "Γ", "conduction_bottom_at": "near k = (0.89, 0.46, −0.5)", "least_direct_gap_eV": 1.61, "least_direct_gap_at": "near k = (0, 0.43, 0.5)", "band_gap_with_spin_orbit_eV": null, "sizes_of_the_largest_moments_within_atomic_spheres_μB": {"Ir": 0.5}}, "ground_state": {"method": "r²SCAN", "program": "The DFT code, and the DFT code for spin–orbit coupling, in r²SCAN's locally collinear form", "energy_above_hull_meV_per_atom": 0, "band_gap_eV": 0.13, "band_gap_with_spin_orbit_eV": 0.28, "magnetic_order": "ferromagnetic"}, "notes_on_the_results": {"notes": ["Both edges belong to the minority spin.", "HSE06 can hold up moments and open a false gap in a compound of a 4d or 5d metal that is really a metal, as many ruthenates and molybdates are.", "The remaining notes are on the crystal's structure and ground state.", "The crystal's relaxation began in space group R-3m with 18 atoms in the primitive cell, and didn't keep that symmetry.", "The two runs' gaps are 0.28 eV with the coupling and 0.14 eV without it. The gap with the coupling is given as it stands, so its difference from the ground state's own gap includes the change of PAW data. The spins' common axis was held where it started, and another may be lower in energy.", "With spin–orbit coupling, Ir's spin density can point many ways within each atom, and r²SCAN has no unique form for that. The run with it takes the locally collinear form, which follows the spin's direction at each point. The gap and Ir's spin can depend strongly on that choice, and on the code. The projected form, which is the DFT code's default and takes only the spin along one axis, tends to give narrower gaps, and the multicollinear form wider ones. None is known to be the most accurate."]}, "run_times": {"this_property": ["HSE06 single point with band energies, 2 runs (18 atoms, 3×3×3 k-mesh, spin-polarised): 29 s (bands at 7 k-points) and 42 s (bands at 14 k-points) on 16 vCPUs (AMD EPYC)."]}}